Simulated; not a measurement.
{"title": "AlCH₃(g) → AlCH₃*, on H-covered InN(0001)-2×2 with N adatoms", "sort": "adsorption of a growth species", "process": "epitaxy on InN from the vapour, or its doping, pretreatment or contamination", "equation": "AlCH₃(g) → AlCH₃*", "surface": "H-covered InN(0001)-2×2 with N adatoms: the face that ends in In, with one adatom over a hollow and one rest atom in each 2×2 unit. Each dangling bond bears H. In the equation, * marks a group on the surface.", "molecules": ["monomethylaluminium"], "series": [{"series": "adsorption of a growth species, as the crystal changes (reaction: AlCH₃(g) → AlCH₃*; face: (0001)-2×2 with N adatoms; cover: H)", "what_changes": "the crystal", "here": "InN"}, {"series": "adsorption of a growth species, as the reaction changes (crystal: InN; face: (0001)-2×2 with N adatoms; cover: H)", "what_changes": "the reaction", "here": "AlCH₃(g) → AlCH₃*"}, {"series": "adsorption of a growth species, as the face changes (reaction: AlCH₃(g) → AlCH₃*; crystal: InN; cover: H)", "what_changes": "the face", "here": "(0001)-2×2 with N adatoms"}], "method": {"slab": "The slab has 8 atomic layers, and was built at the bulk's r²SCAN+rVV10 lattice constants. Its lowest two layers are held, as is the underside's ending of H on three dangling bonds in four and BF₃ on the fourth. The top's reconstruction and cover were chosen, and weren't tested against others. For this record DFT relaxed all but the 45 held atoms of the slab's 126 (In₄₈B₃N₅₁H₁₅F₉), in a periodic cell of 12.25 by 12.25 Å at 120° (1.30 nm²) that is 30 Å high.", "dft": "Plane-wave PAW DFT in our DFT code, with a cutoff of 570 eV (around which the plane waves fade out), a 2×2 mesh of k-points shifted from Γ by 0.5 and 0.5 of a step, Gaussian smearing of 0.02 eV and a dipole correction. Each gas is one molecule in a box, at the same cutoff. Structures were converged on r²SCAN+rVV10's own forces, to 0.03 eV/Å unless a doubt says otherwise, by our optimiser, in which a learned potential only chooses the next point. Each energy is then a single point with a search for lower electronic states, magnetic ones included. The values in HSE06-D3(BJ), rev-vdW-DF2 and RPBE are such single points on r²SCAN+rVV10's structures, and not those methods' own minima or saddles. RPBE has no dispersion term, so can put a state that dispersion binds, as it does a large adsorbed molecule, far too high.", "search": "Where a state's sites or forms were searched, that was done with the potential PET-MAD (PET-MAD-S 1.6, learned from r²SCAN without spin), with D3(BJ) added. DFT relaxed the lowest few, and its lowest is given, passing over any that were seen to have split or swapped atoms. A lower form may exist."}, "known_errors": ["This sort of step hasn't been checked against measurements. Where 17 of our saddles' energies from the gas were set against experiments, mostly for small molecules on silicon and metals, r²SCAN+rVV10 was off by 0.38 eV on average (70% of their mean size), and too low in 16. On the same structures the error was 0.30 eV (55%) in rev-vdW-DF2, 0.28 eV (51%) in RPBE.", "On our structures, mostly of non-metals, VASP's single points repeated 133 of r²SCAN+rVV10's barriers to 0.008 eV on average (1% of their mean size), and 159 reaction energies to 0.012 eV (1%). A finer k-mesh moved such values by under 0.01 eV on average (under 1%), and by 0.17 eV at most.", "Energies are electronic ones, extrapolated to no smearing, with no zero-point, thermal or entropy terms and no spin–orbit coupling. They hold for this slab and coverage, and the slab's size wasn't varied for this case."], "doubts": ["Some of these results are doubtful; see the notes after them."], "values": [{"quantity": "adsorption energy", "definition": "The energy with the molecule in the lowest place that was found, less that of the surface and the molecule apart, so it's negative where it binds. No path from the gas was calculated. Forms in which it takes a covering atom from the surface, which can lie lower, were passed over.", "eV": {"r²SCAN+rVV10": -3.55, "HSE06-D3(BJ)": -3.62, "rev-vdW-DF2": -3.12, "RPBE": -2.76}, "agreement": "The slab's 3 methods with dispersion agree on the sign, and span 0.50 eV, or 14% of r²SCAN+rVV10's value. RPBE, without dispersion, has the same sign as r²SCAN+rVV10."}], "states": {"about": "All of these are r²SCAN+rVV10's, unless a key names another method. An atom's number is its place in the cell, and a bonded neighbour is any atom within about 1.3 times the sum of the covalent radii, which at a saddle can be a mere contact. A slab's gap and edges are those of the whole thin slab at its k-points, surface states and underside included, so they aren't the material's own. Those points omit Γ, so they can overstate even the slab's gap, and serve only to compare states. Where a molecule has no bound empty level, its LUMO is a state of its box. The dipole is the whole cell's, and is positive where its positive end is on top.", "each": [{"state": "the surface", "formula": "In₄₈B₃N₅₁H₁₅F₉", "forms_relaxed_by_dft": 1, "gap_eV": {"r²SCAN+rVV10": 1.17, "HSE06-D3(BJ)": 1.77}, "band_edges_from_the_vacuum_eV": {"r²SCAN+rVV10": {"highest_filled": -5.23, "lowest_empty": -4.07}, "HSE06-D3(BJ)": {"highest_filled": -5.6, "lowest_empty": -3.83}}, "dipole_e_Å": 1.78}, {"state": "AlCH₃ in the gas", "formula": "AlCH₃", "bonded_neighbours_Å": {"Al1": "C2 1.98", "C2": "H4 1.10, H3 1.10, H5 1.10, Al1 1.98"}, "bader_charges_e": {"Al1": 0.81, "C2": -0.78}, "homo_lumo_gap_eV": {"r²SCAN+rVV10": 2.89, "HSE06-D3(BJ)": 3.46}}, {"state": "AlCH₃ on the surface", "formula": "AlIn₄₈B₃CH₁₈N₅₁F₉", "forms_relaxed_by_dft": 7, "bonded_neighbours_Å": {"Al127": "N119 1.80, H123 1.84, C128 1.96, In6 2.79", "C128": "H130 1.09, H131 1.09, H129 1.09, Al127 1.96"}, "bader_charges_e": {"Al127": 2.23, "C128": -0.73}, "gap_eV": {"r²SCAN+rVV10": 0.48, "HSE06-D3(BJ)": 0.8}, "band_edges_from_the_vacuum_eV": {"r²SCAN+rVV10": {"highest_filled": -4.69, "lowest_empty": -4.22}, "HSE06-D3(BJ)": {"highest_filled": -4.9, "lowest_empty": -4.1}}, "dipole_e_Å": 1.59, "positions_Å": "In6 4.15 3.54 17.58; N119 4.40 6.60 19.34; H123 6.84 5.10 19.00; Al127 5.15 5.02 19.73; C128 5.50 4.33 21.52; H129 4.58 4.02 22.01; H130 6.16 3.45 21.50; H131 5.98 5.08 22.15"}]}, "notes_on_the_results": {"doubts": ["With the molecule on it, the slab's own In6–N119 and In7–N119 parted, so the adsorption energy includes that opening."]}, "run_times": ["relaxations with the learned potential PET-MAD and D3(BJ) (131 atoms): 199 s on 8 vCPUs (Intel Xeon).", "r²SCAN+rVV10 relaxation in our DFT code, with the learned potential PET-MAD choosing the steps, 8 runs (126 to 131 atoms): 158 to 327 s each on 16 vCPUs (AMD EPYC, Intel Xeon).", "r²SCAN+rVV10 single point in our DFT code, with a search for lower electronic states, 8 runs (126 to 131 atoms): 235 to 893 s each on 16 vCPUs (AMD EPYC, Intel Xeon).", "rev-vdW-DF2 single point in our DFT code, with a search for lower electronic states, 2 runs (126 to 131 atoms): 315 to 431 s each on 16 vCPUs (Intel Xeon, Intel Xeon 6975P-C).", "RPBE single point in our DFT code, with a search for lower electronic states, 2 runs (126 to 131 atoms): 246 to 387 s each on 16 vCPUs (AMD EPYC, Intel Xeon).", "HSE06-D3(BJ) single point in our DFT code, with a search for lower electronic states, 2 runs (126 to 131 atoms): 35 to 40 s each on one H100.", "r²SCAN+rVV10 relaxation of a molecule in our DFT code, with the learned potential PET-MAD choosing the steps (5 atoms): 22 s on 8 vCPUs (AMD EPYC).", "r²SCAN+rVV10 single point of a molecule in our DFT code, with a search for lower electronic states (5 atoms): 33 s on 8 vCPUs (AMD EPYC).", "rev-vdW-DF2 single point of a molecule in our DFT code, with a search for lower electronic states (5 atoms): 14 s on 8 vCPUs (AMD EPYC).", "RPBE single point of a molecule in our DFT code, with a search for lower electronic states (5 atoms): 26 s on 8 vCPUs (Intel Xeon).", "HSE06-D3(BJ) single point of a molecule in our DFT code, with a search for lower electronic states (5 atoms): 14 s on 8 vCPUs (AMD EPYC).", "ωB97M-V single point of a molecule in our DFT code, with a search for lower electronic states (5 atoms): 36 s on 8 vCPUs (AMD EPYC)."]}